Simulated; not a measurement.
{"formula": "Mg2ZnTe3", "space_group": "Cc", "property": "point defect", "of": {"defect": "interstitial Mg"}, "method": {"name": "HSE06 supercell at one k-point, with the atoms held where r²SCAN+rVV10 left them after a search in PBEsol, and corrected for its size", "program": "VASP 6.6.1, with our DFT code for the band gap and the permittivities, and pydefect 0.10.1 for the correction", "known_error": "This sort of defect wasn't checked systematically, but donors' levels deeper than 0.1 eV were 0.3 eV from measured ones on average, and anion vacancies' 0.5 eV."}, "notes": ["Charges from +2 to 0 were calculated, in a supercell of 48 atoms whose images lie 11.8 Å apart. There, at one mean-value k-point, away from Γ, VASP relaxed seven defect structures with PBEsol, and then, with r²SCAN+rVV10, the best at each charge that the defect held. A relaxation stops, often at its first step in the second functional, once it is predicted to gain under 4 meV more in the first or 8 meV in the second, and that gain is counted. One that runs out of steps may have up to 50 meV left. The size correction (after Kumagai and Oba) uses a static permittivity of 8.2.", "Only its likeliest places were calculated, so a lower one may have been missed. Only the nearest neighbours are listed, so longer bonds may be left out.", "The remaining notes are on the crystal's structure and ground state.", "The gap in r²SCAN+rVV10 is typically 20 to 30% too narrow, by our tests.", "With spin–orbit coupling a gap in r²SCAN+rVV10 is usually too narrow, so it needn't be nearer the real one than the gap without."], "caution": "Some of these results are doubtful; see the notes after them.", "structure": {"cell": {"a": 7.737, "b": 13.444, "c": 7.714, "beta": 109.17}, "sites": [["Mg", "4a", 0, 0.0841, 0], ["Mg", "4a", 0.0006, 0.253, 0.5006], ["Zn", "4a", 0.0012, 0.4199, 0.0014], ["Te", "4a", 0.3633, 0.4159, 0.1189], ["Te", "4a", 0.3799, 0.2421, 0.6199], ["Te", "4a", 0.3824, 0.077, 0.1364]], "relaxed_in": "r²SCAN+rVV10", "starting_structure": "a calculated one from the Alexandria database"}, "values": {"host_band_gap_eV": 2.93, "stable_charges": [2, 1, 0], "further_charges_may_be_stable": true, "transition_levels": [{"charges": "+2/+1", "above_valence_band_eV": 2.32, "below_conduction_band_eV": 0.61}, {"charges": "+1/0", "above_valence_band_eV": 2.52, "below_conduction_band_eV": 0.41}]}, "ground_state": {"method": "r²SCAN+rVV10", "program": "our DFT code", "energy_above_hull_meV_per_atom": 14, "magnetic_order": "none"}, "notes_on_the_results": {"notes": ["VASP then ran HSE06 on four of the defect's structures and on the perfect cell, with the atoms held. Those are the states that were stable in r²SCAN or might become so, and the hybrid hasn't tested any other charge. The valence-band top is the perfect cell's highest level, moved by r²SCAN's step from its k-point to the true top, and the gap of 2.9 eV is HSE06's by our DFT code. These values leave out spin–orbit coupling, which narrows the ground state's gap by 0.25 eV.", "As the Fermi level rises through the gap, the defect's charge goes from +2 to +1, then 0. (+2/+1) lies 2.32 eV above the valence-band top and 0.61 eV below the conduction-band bottom. (+1/0) lies 2.52 eV above the valence-band top and 0.41 eV below the conduction-band bottom. No negative state was found to be stable in the gap.", "Counting from the valence-band top, the study from r²SCAN+rVV10's energies, in the same gap, has (+2/+1) at 2.06 eV; (+1/0) unsettled at 2.77 eV. That study's energy at a charge of +1 isn't plain r²SCAN's, whose self-interaction tends to spread a carrier. The trapped electron's energy is taken from its orbital, as calculated in the same structure without that carrier. Not all of that study's levels are settled.", "At a charge of +2, it has 4 Te at 2.77 Å, 2 Zn at 3.20 to 3.31 Å and 3 Mg at 3.27 to 3.33 Å. At a charge of +1, with one unpaired electron and 54% of the atoms' spin on one Mg and two Zn, it has 4 Te at 2.77 to 2.89 Å, 4 Mg at 3.13 to 3.30 Å and 2 Zn at 3.22 to 3.30 Å. At a charge of 0, it has 4 Te at 2.84 to 3.09 Å, 4 Mg at 2.93 to 3.23 Å and 2 Zn at 3.23 to 3.31 Å.", "With self-interaction taken out, the study in r²SCAN traps an electron 0.87 eV from the conduction-band bottom, at a charge of +1. Methods can differ by half an eV or more on such a carrier, even on one structure.", "No run was made at a negative charge, since the search stops where PBEsol shows no level of the defect's own for more electrons, so such a state isn't ruled out.", "The charge +1 is stable by only 0.10 eV, which is within this method's error, so it may not be stable at all. HSE06 often makes so wide a gap too narrow, by a few tenths of an eV or, in the widest, by over 2 eV, so levels may lie further from one edge or both than is given, and one just inside the true gap may be missed."]}, "run_times": {"this_property": ["Our DFT code, r²SCAN single point, 2 runs (12 atoms): 28 s (3×3×3 k-mesh) and 40 s (5×5×5 k-mesh) on 4 vCPUs.", "Our DFT code, r²SCAN single point with band energies, 3 runs (12 atoms): from 17 s (4×4×4 k-mesh, bands at 4 k-points) to 2.6 min (3×3×3 k-mesh, bands at 80 k-points) on 4 vCPUs, summing to 3.2 min.", "Our DFT code, HSE06 single point with band energies (12 atoms, 3×3×3 k-mesh, bands at 3 k-points): 75 s on 16 vCPUs (AMD EPYC).", "Our DFT code, r²SCAN DFPT Γ-point phonons, permittivity and Born charges with their ground state (12 atoms, 36 k-points, further k-points of its own for the field's response): 8.8 min on 4 vCPUs (Intel Xeon Platinum 8259CL).", "pydefect, finite-size charge corrections, 13 runs: 2 to 4 s each on 4 vCPUs, summing to 32 s.", "Its runs, timed or not, include those on the perfect crystal, and the semilocal search for the defect's structures."]}}